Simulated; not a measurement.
{"formula": "AuAlS2", "space_group": "Pccm", "property": "spin–orbit splittings at the band edges", "method": {"name": "r²SCAN with spin–orbit coupling", "program": "dft", "known_error": "In our tests on 11 semiconductors with no atom heavier than tellurium, r²SCAN's split-off energies were typically 5% under the measured ones (in Carrier and Wei, arXiv:cond-mat/0403409), while its gaps are usually too narrow, and its spin splittings have had only one test against measurement (Sakano et al., arXiv:1205.3005)."}, "notes": ["The bands, and so the gap, were made self-consistent with spin–orbit coupling, with no atom moved.", "The crystal has an inversion, which with time reversal keeps every level twofold, so no band's spins are split.", "Coordinates of k are in the reciprocal axes of the conventional cell.", "The remaining notes are on the crystal's structure and ground state.", "The gap in r²SCAN+rVV10 is typically 20 to 30% too narrow, by our tests.", "With spin–orbit coupling a gap in r²SCAN+rVV10 is usually too narrow, so it needn't be nearer the real one than the gap without."], "caution": "The crystal's structure or ground state is in some doubt; see the notes after the results.", "values": {"r²SCAN_gap_without_the_coupling_eV": 1.65, "r²SCAN_gap_with_the_coupling_eV": 1.46, "valence_top_at": "zone-boundary point k = (0.5, 0, 0)", "conduction_bottom_at": "Γ", "valence_spin_splitting_meV": 0, "valence_spin_splitting_coefficient_α_eV_Å": 0, "conduction_spin_splitting_meV": 0, "conduction_spin_splitting_coefficient_α_eV_Å": 0}, "structure": {"cell": {"a": 4.531, "b": 6.5, "c": 5.992}, "sites": [["Au", "2a", 0, 0, 0], ["Al", "2g", 0, 0.5, 0.25], ["S", "4q", 0.2613, 0.3074, 0]], "relaxed_in": "r²SCAN+rVV10", "starting_structure": "a calculated one from the Alexandria database"}, "ground_state": {"method": "r²SCAN+rVV10", "program": "dft", "energy_above_hull_meV_per_atom": 65, "magnetic_order": "none"}, "notes_on_the_results": {"notes": ["Without the coupling, neither edge is a threefold level that lies clear of the other bands, so no split-off energy is given.", "The remaining notes are on the crystal's structure and ground state.", "The crystal's relaxation moved far from the starting structure.", "The crystal lies 65 meV per atom above another structure of this formula, one from OQMD in space group R-3m."]}, "run_times": {"this_property": ["r²SCAN single point, 2 runs (8 atoms): 4 s (48 k-points) and 9 s (240 k-points) on 4 vCPUs.", "r²SCAN single point with band energies, 2 runs (8 atoms, 48 k-points): 7 s (bands at 8 k-points) and 8 s (bands at 93 k-points) on 4 vCPUs (Intel Xeon).", "r²SCAN+SOC single point with band energies (8 atoms, 48 k-points, with a search for the band edges over many further k-points): 8 s on 16 vCPUs (AMD EPYC).", "Together these used 4.0 vCPU-minutes."]}}